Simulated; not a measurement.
{"formula": "LaMg10Zn2", "space_group": "Fmmm", "property": "orbital make-up of the electronic states", "method": {"name": "r²SCAN, with Löwdin's projections of the states", "program": "our DFT code", "known_error": "In our tests on 61 crystals, our DFT code and VASP agreed within 0.05 eV on a centre and 1 point on a share nine times in ten, but another choice of orbitals often changes a share by 10 to 60% of itself, and typically moves a centre by 0.1 eV, or by 0.3 for an early metal's d and 0.7 for a metal's p."}, "notes": ["Our DFT code projects the states on free atoms' orbitals, made orthogonal by Löwdin's method, and our own script averages over energy, so counts and shares are approximate.", "A shell's centre is the mean energy of the middle 80% of its filled states, over all its element's atoms, and its marks are the means around their 10% and 90% points. Its count includes its share of the bonds, so a formally empty shell has one too.", "In our tests against measurement (in arXiv:1505.05245 and arXiv:2007.11150), r²SCAN put the d states of Zn and Cd 1.6 to 3.2 eV too high.", "Energies are from the Fermi level, and states are counted down to −12 eV, or −17 for La 5d and Zn 3d. A shell may have gaps between its marks, so its centre is a mean and needn't be a level. Weight in a distant band can pull a mark far out, and the centre too.", "Densities of states are of both spins, and are converged to about 5%, except beside narrow peaks and in dips. Those at the Fermi level are averaged over about 0.1 eV, so beside a steep edge they take in its tail.", "The d shell of La is wide enough to take in part of the neighbours' states, so its weight in the filled states and at the Fermi level can be too high.", "The f shell of La is empty in the free atom, so its count is mixed in from other states, and its weight in the filled states and at the Fermi level depends much on the projection."], "caution": "Some of these results are doubtful; see the notes after them.", "values": {"filled_shells": {"La 5d": {"electrons_per_atom": 3.3, "centre_eV": -1.3, "lower_mark_eV": -3.6, "upper_mark_eV": -0.3}, "La 4f": {"electrons_per_atom": 0.1, "centre_eV": -0.95, "lower_mark_eV": -2.9, "upper_mark_eV": -0.1}, "Zn 3d": {"electrons_per_atom": 10.0, "centre_eV": -7.48, "lower_mark_eV": -7.7, "upper_mark_eV": -7.3}}, "states_at_the_fermi_level_per_eV_per_atom": 0.34, "mean_states_per_eV_per_atom_in_ranges_from_the_fermi_level": {"−1.5 to 0 eV": 0.45, "−0.3 to 0 eV": 0.39, "0 to 0.3 eV": 0.35, "0 to 1.5 eV": 0.44}, "shares_at_the_fermi_level_percent": {"La 5d": 24, "La 4f": 2, "the rest": 74}, "states_at_the_fermi_level_per_eV_per_atom_of_its_element": {"La 5d": 1.05, "La 4f": 0.087, "Zn 3d": 0.004}}, "structure": {"cell": {"a": 5.709, "b": 14.207, "c": 14.254}, "sites": [["La", "4a", 0, 0, 0], ["Mg", "8d", 0.25, 0, 0.25], ["Mg", "16m", 0, 0.1125, 0.3966], ["Mg", "16m", 0, 0.1805, 0.1691], ["Zn", "8e", 0.25, 0.25, 0]], "relaxed_in": "r²SCAN", "starting_structure": "a calculated one from the Alexandria database"}, "ground_state": {"method": "r²SCAN", "program": "our DFT code", "energy_above_hull_meV_per_atom": 7, "magnetic_order": "none"}, "notes_on_the_results": {"notes": ["Within 1.5 eV of the Fermi level the density of states, per eV and atom and averaged over about 0.1 eV, is highest (0.79) at the upper end of that range. Within 1.5 eV of the Fermi level it is lowest (0.32) at +0.50 eV.", "The rest of the states lies in shells that aren't named, such as most elements' outer s, or in no orbital, as between the atoms. At the Fermi level it is so large that the named shells are a poor description. Most metals' empty p shells aren't projected on, so their neighbours' counts and shares take in part of that weight."]}, "run_times": {"this_property": ["Our DFT code, r²SCAN single point with density of states (13 atoms, 7×7×7 k-mesh, 13×13×13 k-mesh for the density of states): 48 s on 16 vCPUs (AMD EPYC)."]}}